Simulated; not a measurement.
{"formula": "AuSbTe", "space_group": "C2/c", "property": "dielectric response", "method": {"name": "r²SCAN perturbation theory for the field, and r²SCAN+rVV10 finite displacements for the vibrations, at 0 K", "program": "dft", "known_error": "In our tests against measurements, in r²SCAN, electronic permittivities over 5, in transition metals' compounds, were typically 16% too high (12 crystals), and static ones over 40 were from 6 to 130% too high, the largest worst (8, mostly measured at room temperature)."}, "notes": ["The indices and the reflectance, at normal incidence, hold well below the gap and above the vibrations, and the polarisability is by Clausius and Mossotti's relation. A single permittivity is a mean over directions, and the single index and the reflectance follow from the mean electronic permittivity. The principal indices are listed lowest first, and the birefringence is their spread.", "Tensors have x along a and y in the plane of a and b, and a Born tensor is that of the atom at its site's listed position, with a row for each direction of the field.", "The listed frequencies are harmonic, at Γ and transverse, with each degenerate set given once. Stability away from Γ wasn't calculated.", "The values leave out spin–orbit coupling.", "The remaining notes are on the crystal's structure and ground state.", "Without spin–orbit coupling, a narrow gap in r²SCAN+rVV10 of a compound of Sb, Te, Hg or Tl can be too wide as well as too narrow."], "caution": "Some of these results are doubtful; see the notes after them.", "structure": {"cell": {"a": 12.053, "b": 4.527, "c": 12.442, "beta": 106}, "sites": [["Au", "8f", 0.1282, 0.2249, 0.1273], ["Sb", "8f", 0.0296, 0.2185, 0.9045], ["Te", "8f", 0.1995, 0.1507, 0.3544]], "relaxed_in": "r²SCAN+rVV10", "starting_structure": "a calculated one from the Open Quantum Materials Database"}, "values": {"static_permittivity": 41.4, "electronic_permittivity": 36.9, "ionic_permittivity": 4.44, "refractive_index": 6.08, "principal_refractive_indices": [5.56, 6.084, 6.547], "birefringence": 0.987, "reflectance_below_the_gap": 0.515, "electronic_polarisability_Å3_per_formula_unit": 18.0, "static_permittivity_tensor": [[45.3, 0, 4.8], [0, 35.9, 0], [4.8, 0, 43.0]], "electronic_permittivity_tensor": [[39.8, 0, 2.9], [0, 30.9, 0], [2.9, 0, 40.1]], "born_charges_e": [{"site": "Au", "mean": 0.53, "tensor": [[0.93, 0.26, 0.14], [-0.17, 0, 0.32], [0.29, -0.56, 0.64]]}, {"site": "Sb", "mean": 1.79, "tensor": [[1.98, 0.58, 0.36], [1.1, 1.93, -0.02], [0.44, 0.74, 1.45]]}, {"site": "Te", "mean": -2.31, "tensor": [[-2.91, 0.99, -0.5], [1.09, -1.94, 0.35], [-0.73, 0.64, -2.09]]}], "infrared_active_frequencies_cm-1": [39, 39, 55, 70, 71, 99, 100, 122, 125, 139, 140, 155, 162, 166, 167], "permittivity_that_each_adds": [0.08, 0.06, 0.0, 0.04, 0.11, 1.22, 1.49, 0.0, 0.94, 0.11, 0.02, 0.26, 0.0, 0.03, 0.05], "other_optical_frequencies_cm-1": [40, 41, 54, 56, 67, 72, 76, 78, 103, 107, 124, 126, 146, 148, 156, 161, 164, 165], "highest_polar_longitudinal_frequency_cm-1": 167}, "measured": ["Measured: highest zone-centre phonon 159 cm⁻¹ (micro-Raman)."], "ground_state": {"method": "r²SCAN+rVV10", "program": "dft", "energy_above_hull_meV_per_atom": 0, "magnetic_order": "none"}, "notes_on_the_results": {"notes": ["The least direct gap is only 0.52 eV in r²SCAN+rVV10, whose gaps are usually too narrow, so the electronic permittivity and the figures that grow with it may be too large. In our tests r²SCAN's ε∞ was 7% above measurement in GaAs, but 29% in Cu₂O, whose band edge has d states.", "Of the 4.44 that the ions add to the mean permittivity, 1.49 comes from the vibration at 100 cm⁻¹ (kinetic energy 63% Te and 33% Sb), 1.22 from that at 99 cm⁻¹ (68% Te and 27% Sb) and 0.94 from that at 125 cm⁻¹ (58% Te and 33% Sb). The lowest vibration that adds 0.1 or more is at 71 cm⁻¹ (52% Au, 26% Te and 22% Sb), and adds 0.11. The polar vibrations' mean frequency, weighted by what each adds and taken over inverse squares, is 101 cm⁻¹. That leaves out those under 39 cm⁻¹, which together add only 0.08.", "The lowest optical vibration's kinetic energy is 46% Au, 36% Sb and 18% Te, and the highest one's 50% Sb and 42% Au.", "With so narrow a gap the electronic permittivity can be far off.", "The structure's symmetry forbids piezoelectricity."]}, "run_times": {"this_property": ["r²SCAN+rVV10 finite-difference Γ-point phonons with their ground state (12 atoms, 120 k-points): 2.8 min on 16 vCPUs (AMD EPYC).", "r²SCAN DFPT permittivity and Born charges with their ground state (12 atoms, 120 k-points, 300-point k-mesh for the density and further k-points of its own for the field's response): 5.3 min on 16 vCPUs (AMD EPYC).", "Together these used 2.2 vCPU-hours."]}}